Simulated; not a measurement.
{"formula": "LaBiCu2O2Se2", "space_group": "P4mm", "property": "point defect", "of": {"defect": "Pb on Bi's site"}, "method": {"name": "r²SCAN supercell at one k-point, searched from several starting structures in PBEsol, relaxed in VASP, given its energies by single points in our DFT code, corrected for its size, and set against HSE06's band edges", "program": "VASP 6.6.1 for the supercells' structures, with our DFT code for their energies, our DFT code for the band edges and the permittivity, and pydefect 0.10.1 for the correction", "known_error": "Twenty-four acceptors' levels were 0.26 eV from measured ones on average, and mostly too deep; formation energies were 0.5 eV off for Schottky and Frenkel pairs, nearly all in halides, and a like calculation of neutral oxygen vacancies was 0.8 eV off. All those tests but the oxygen vacancies' had VASP's energies for the supercells, and not our DFT code's. The cells weren't relaxed again in our DFT code, which would usually change the energies only slightly."}, "notes": ["Charges from +1 to −1 were calculated, in a supercell of 64 atoms whose images lie 11.3 Å apart. There, at one mean-value k-point, away from Γ, VASP relaxed eight defect structures with PBEsol, and then, with r²SCAN, the best at each charge that the defect held. A relaxation stops, often at its first step in the second functional, once it is predicted to gain under 4 meV more in the first or 8 meV in the second, and that gain is counted. One that runs out of steps may have up to 50 meV left. The size correction (after Kumagai and Oba) uses a static permittivity of 23 to 63 by axis, from our DFT code's perturbation theory with r²SCAN. That functional gives this crystal a direct gap of only 0.48 eV, so the permittivity is a rough one, from a coarse k-mesh that avoids the points of high symmetry.", "Spin–orbit coupling is left out, and could move a level in the 6p shell of Pb by half an eV or more, though hardly one in its 6s shell.", "Only the nearest neighbours are listed, so longer bonds may be left out.", "The remaining notes are on the crystal's structure and ground state.", "r²SCAN binds monovalent Cu in oxides too weakly against divalent Cu and the metal, by about 0.1 eV for each Cu atom in our test against measurement. So it makes Cu₂O unstable against CuO and Cu, though the real one is stable.", "The ground state's two gaps alone don't show whether spin–orbit coupling has inverted the bands.", "r²SCAN puts Cu's and Ag's filled d levels too high, so such a compound's gap is typically 0.6 to 1.1 eV too narrow, and can close.", "With spin–orbit coupling a gap in r²SCAN is usually too narrow, unless the bands are inverted, so it needn't be nearer the real one than the gap without."], "caution": "Some of these results are doubtful; see the notes after them.", "structure": {"cell": {"a": 3.994, "c": 8.902}, "sites": [["La", "1a", 0, 0, 0], ["Bi", "1b", 0.5, 0.5, 0.2795], ["Cu", "2c", 0.5, 0, 0.6483], ["O", "2c", 0.5, 0, 0.1498], ["Se", "1a", 0, 0, 0.4843], ["Se", "1b", 0.5, 0.5, 0.8223]], "relaxed_in": "r²SCAN", "starting_structure": "a calculated one from the Open Quantum Materials Database"}, "values": {"host_band_gap_eV": 1.01, "stable_charges": [0, -1], "transition_levels": [{"charges": "0/-1", "above_valence_band_eV": 0.01, "below_conduction_band_eV": 1.0, "kind": "shallow acceptor"}], "formation_energy_with_fermi_level_at_valence_band_top_eV": {"0": 0.66, "-1": 0.67}, "formation_energy_with_fermi_level_in_mid_gap_eV": 0.17, "growth_for_these_energies": {"favours_the_defect": "most", "chemical_potentials_from_elements_at_0_K_eV": {"Pb": -0.81, "Bi": -0.31}, "in_equilibrium_with": ["the phases into which the crystal would decompose, in its place", "solid BiCuOSe from the Materials Project", "solid PbBi₃Cu₄O₄Se₄ from the Materials Project"]}}, "ground_state": {"method": "r²SCAN", "program": "our DFT code", "energy_above_hull_meV_per_atom": 8, "magnetic_order": "none"}, "notes_on_the_results": {"notes": ["Aligned by the mean electrostatic potential, HSE06's valence-band top lies 0.57 eV below r²SCAN's, and its conduction-band bottom 0.03 eV above r²SCAN's, whose gap is 0.41 eV with the supercell's settings. These values leave out spin–orbit coupling, which narrows the ground state's gap by 0.22 eV. Unless it is said below, a deep level stays put while those edges move, so its depth changes by that edge's shift.", "The formation energies and levels are from single points in our DFT code with r²SCAN, at the same k-point, on the structures that VASP relaxed: the perfect cell's and the defect's at charges of +1 and −1. The elements' energies are our DFT code's too, as the chemical potentials are. The structures, the spins, the orbitals that decide which states count and the band masses are VASP's. So are r²SCAN's own gap and band edges above.", "The level (0/−1) is shallow: no deeper state of its hole was found by a search that began in PBEsol, and a hydrogen-like model with a calculated band mass of 1.5 free-electron masses binds it by roughly 0.01 eV.", "At a charge of −1, it has 4 O at 2.49 Å and 4 Se at 3.32 Å, where Bi had 4 O at 2.31 Å and 4 Se at 3.36 Å.", "These energies put the crystal 8 meV per atom above its competing phases of other formulas, which is within the functional's error, so it is taken as level with them, which narrows the chemical potentials' range or fixes them.", "With the Fermi level at the valence-band top, the formation energy is 3.74 eV at a charge of +1. By these runs that charge is never stable, and in a larger cell the defect may not keep it.", "O₂ is taken as no richer than at 1000 K and 1 bar, and all else is at 0 K. With the Fermi level less than 0.33 eV below the conduction-band bottom its energy is below zero, so it would form until it had pushed the Fermi level back."]}, "run_times": {"this_property": ["Our DFT code, r²SCAN single point, 2 runs (8 atoms): 7 s (64 k-points) and 7 s (294 k-points) on 4 vCPUs (AMD EPYC).", "Our DFT code, HSE06 single point with band energies (8 atoms, 147 k-points, bands at 1 k-point): 56 s on 16 vCPUs (AMD EPYC).", "Our DFT code, r²SCAN single point with band energies (8 atoms, 128 k-points, bands at 4 k-points): 9 s on 4 vCPUs (AMD EPYC).", "Our DFT code, r²SCAN DFPT permittivity and Born charges with their ground state (8 atoms, 64 k-points): 4.7 min on 4 vCPUs (AMD EPYC).", "Our DFT code, r²SCAN DFPT Γ-point phonons with their ground state (8 atoms, 64 k-points): 21 min on 4 vCPUs (AMD EPYC).", "pydefect, finite-size charge corrections, 7 runs: 2 to 3 s each on 4 vCPUs (AMD EPYC), summing to 15 s.", "Our DFT code, r²SCAN single point, 3 runs (64 atoms, 1 k-point): from 39 s (charged cell) to 51 s on 4 vCPUs (Intel Xeon), summing to 2.2 min.", "Its runs, timed or not, include those on the perfect crystal, and any on an element, but not those behind its hull of competing phases."]}}